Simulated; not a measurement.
{"formula": "MoO3", "space_group": "Cmcm", "property": "surface energy and band edges", "of": {"face": "(1 1 0)", "termination": "O, with Mo at 1.72 Å beneath it as cut"}, "method": {"name": "r²SCAN on a slab, with HSE06 for the band edges that are marked so", "program": "dft", "known_error": "In our tests on ten faces, ionisation energies were on average 0.4 eV off in HSE06 and 0.8 in r²SCAN, and up to 1.1 and 1.7 too low (MgO), and seven faces' affinities 0.3 and 0.4 eV off on average, and up to 0.9 and 1.2; the surface energy is untested."}, "notes": ["The band edges are the crystal's own, and leave out the face's states in the gap.", "The cut isn't flat, but goes round some atoms.", "The cut breaks 6.9 Mo–O (2.26 Å) bonds per nm², for the two new faces together.", "The slab is bare and stoichiometric. A learned potential (PET-OMat) chose its cut and starting positions, from which r²SCAN relaxed it, with its middle held. A reconstruction may have been missed.", "The remaining notes are on the crystal's structure and ground state.", "A crystal with this formula and space group has been made, but this one began from another, predicted structure, and needn't have the same arrangement of atoms.", "The gap in r²SCAN is typically 20 to 30% too narrow, by our tests."], "caution": "The crystal's structure or ground state is in some doubt; see the notes after the results.", "values": {"surface_energy_J_per_m2": 0.28, "ionisation_energy_eV": 7.92, "electron_affinity_eV": 6.05, "ionisation_energy_hse06_eV": 8.63, "electron_affinity_hse06_eV": 5.87, "gap_at_face_eV": 1.67, "empty_surface_states_below_conduction_bottom_eV": 0.2, "tensile_surface_stress_averaged_over_directions_N_per_m": 2.0, "outer_atoms_move_out_from_slab_middle_A": {"O": 0.1}}, "measured": ["Measured on MoO3 (Pnma): electron affinity 6.4 eV.", "Measured on MoO3 (Pnma): ionisation energy 9.5 eV."], "structure": {"cell": {"a": 5.577, "b": 5.627, "c": 7.285}, "sites": [["Mo", "4c", 0, 0.0843, 0.25], ["O", "4a", 0, 0, 0], ["O", "8g", 0.2414, 0.2761, 0.25]], "relaxed_in": "r²SCAN", "starting_structure": "a guess, made by putting other elements into another crystal's structure, and relaxing or resizing it with learned potentials", "slab": {"atoms": 40, "thickness_A": 19.8, "surface_cell": {"a": 3.96, "b": 7.29, "gamma": 90.0}}}, "ground_state": {"method": "r²SCAN", "program": "dft", "energy_above_hull_meV_per_atom": 5, "magnetic_order": "none"}, "notes_on_the_results": {"notes": ["The remaining notes are on the crystal's structure and ground state.", "The crystal lies 5 meV per atom above another structure of this formula, one built by analogy with a form of WO₃, in space group P-1."]}, "run_times": {"this_property": ["The learned potential PET-OMat, first guess at the structure, which DFT may not use (8 atoms): 10 s on 4 vCPUs (AMD EPYC).", "The learned potential PET-OMat, screening and relaxations of candidate slabs, 3 runs (at most 128 atoms): from 98 s (1 face) to 6.3 min (12 faces) on 16 vCPUs (Intel Xeon), summing to 10 min.", "r²SCAN relaxation in a fixed cell, 6 runs (cell with vacuum): from 11 s (24 atoms, 15 k-points, 6 steps) to 45 s (80 atoms, 6 k-points, 9 steps) on 16 vCPUs (AMD EPYC), summing to 2.4 min.", "r²SCAN single point, 7 runs: from 6 s (8 atoms, 126 k-points) to 30 s (32 atoms, 12 k-points, cell with vacuum) on 4 vCPUs (AMD EPYC), summing to 2.0 min.", "r²SCAN single point, 5 runs (cell with vacuum): from 6 s (48 atoms, 4 k-points) to 24 s (80 atoms, 9 k-points) on 16 vCPUs (AMD EPYC), summing to 74 s.", "r²SCAN single point with band energies, 3 runs (cell with vacuum): from 25 s (40 atoms, 18 k-points, bands at 26 k-points) to 56 s (80 atoms, 9 k-points, bands at 20 k-points) on 16 vCPUs (AMD EPYC), summing to 1.9 min.", "r²SCAN single point with band energies, 2 runs (8 atoms, bands at 1 k-point): 2 s (72 k-points) and 2 s (64 k-points) on 4 vCPUs (AMD EPYC).", "HSE06 single point with band energies (8 atoms, 72 k-points, bands at 2 k-points): 8 s on 16 vCPUs (AMD EPYC).", "HSE06 single point, 3 runs (cell with vacuum): from 23 s (32 atoms, 6 k-points) to 57 s (48 atoms, 4 k-points) on 16 vCPUs (AMD EPYC), summing to 1.8 min.", "Together these used 4.8 vCPU-hours.", "These runs were for 3 cuts of its faces together."]}}